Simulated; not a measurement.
{"material": "Au on Ga₂AsSb(110)", "family": "semiconductors under one contact", "design": {"semiconductor": "Ga2AsSb", "face": "(110)", "contact": "Au"}, "name": "Au on Ga₂AsSb(110)", "semiconductor": "Ga2AsSb", "semiconductor_face": "(110)", "contact": "Au", "contact_structure": "fcc", "contact_space_group": "Fm-3m", "spin": "none, so any magnetic order is left out", "terminating_element": null, "segregated_element": null, "method": "Periodic cells of alternating semiconductor and contact, each with two interfaces and its own orientation of the contact, which takes the strain. The learned potential PET-MAD chose each cell's endings and arrangement. Our DFT code then relaxed all but the semiconductor's middle in r²SCAN (PAW, 480 eV). A barrier joins r²SCAN's Fermi level to the bulk's HSE06 band edges through the electrostatic potential in that middle, with spin–orbit coupling in the valence edge. It and the interface energy are means of the cell's two interfaces. The interface energy is against the bulk semiconductor and the strained contact, whose strain energy is the learned potential's, at the chemical potentials given, which are in the middle of any range that is left free, and against the pure element for any added atoms. That with no reservoir has each cell at the potentials that favour it least, of those that the two crystals allow with the difference between the two mixed elements held as given. A relaxation has settled once its forces are under 0.12 eV/Å and the next step promises under 0.03 eV, or once they are under 0.35 eV/Å and two steps have gained under 0.03 eV.", "check_against_measurements": {"summary": "The calculated electron barriers were compared with 84 published values, for cleanly laid metals and a few silicides on 16 semiconductors, and their difference between two semiconductors under one contact was 0.42 eV off (root mean square), or 0.38 eV without two partly finished cases. Diamond, SiC, GaN and ZnO were then set aside, as their barriers had been 0.6 to 1.2 eV off in separate checks of changing the contact, and on the other eleven it was 0.30 eV off, against 0.58 eV for predicting none, with barriers that were 0.16 eV too low on average, and nearly 0.4 eV on ZnS, ZnTe and CdTe. The difference between two contacts on one III–V crystal was worse than predicting none, and so was that between two nitrides or other such compounds on Si or Ge. On Ge, counting a later comparison, six of the seven contacts that were calculated under 0.35 eV measure 0.49 to 0.60. The ordered alloys, InAs, GaSb, AlSb, AlP, BP, BAs, BeTe, CdSe, the polar faces of CdS, compound contacts on any of these but Si and Ge, hole barriers, interface energies and the effect of changing the face are unchecked.", "properties": {"electron barrier": {"bar": "missed, with an error in a change of 0.42 eV, against a bar of 0.40 and 1.50 for predicting no change, once two partly finished cases are counted", "least_change_taken_as_resolved": "0.45 eV"}}, "failed": {"a barrier's change between two contacts on one III–V crystal": "an error in a change of 0.22 eV, against a bar of 0.40 and 0.17 for predicting no change", "a barrier's change between two nitrides or other such compounds on Si or Ge": "an error in a change of 0.36 eV, against a bar of 0.40 and 0.26 for predicting no change"}}, "notes": ["arsenic's chemical potential is against its layers as r²SCAN relaxed them, which lie much further apart than in grey arsenic", "every interface is clean and at 0 K; the search lets the outer 3 to 4 Å of each crystal mix, which for a reactive metal can take up most or all of the contact, as that may be only 11 Å thick", "the search is short and can miss the lowest arrangement, and the barriers have no image lowering or band bending", "the k-mesh is shifted to leave out the zone's centre, so states at a band's very edge aren't sampled; a negative barrier means that the Fermi level lies in the band, and its size is rough", "VASP supplied the band edges' small steps from the k-mesh to the true extrema, and the spin–orbit shift", "the two mixed elements' chemical potentials differ as the energies of formation of GaAs and GaSb do, or as nearly as the contact allows", "Ga₂AsSb is an ordered crystal, which stands for the alloy with equal parts", "a parent compound's calculated gap is 0.2 to 0.4 eV too narrow, so this crystal's is probably narrower than the real alloy's"], "caution": "Some of these results are doubtful; see the notes after them.", "electron_barrier_eV": 0.26, "hole_barrier_eV": 0.15, "hse06_band_gap_eV": 0.41, "interface_energy_J_per_m2": 0.39, "interface_energy_with_no_reservoir_J_per_m2": 0.51, "values_are": "means over the cells", "cells_without_a_result": 0, "barrier_standard_error_eV": 0.07, "barrier_standard_error_is": "from the 0.14 eV by which such a contact's cells usually scatter", "chemical_potentials_against_the_elements_eV": {"Ga": -0.2, "As": -0.63, "Sb": -0.2, "Au": 0.0}, "cells": [{"contact_face": "(110)", "contact_strains_percent": [1.2, 1.2], "area_angstrom2": 49.3, "formula": "As10Au35Ga25Sb10", "electron_barrier_eV": 0.31, "hole_barrier_eV": 0.1, "interface_energy_J_per_m2": 0.33, "k_mesh": [4, 4, 1], "largest_force_eV_per_angstrom": 0.057, "relaxation_settled": true, "thickest_mixed_layer_angstrom": 0.7, "contact_atoms": 35, "contact_atoms_over_3.6_angstrom_from_the_semiconductors": 21, "structure_from_the_learned_potential": {"lattice_angstrom": [[4.176, 5.905, 0.0], [-4.176, 5.905, 0.0], [-0.072, -1.802, 35.958]], "species": ["Au", "Au", "Au", "Au", "Au", "Au", "Au", "Au", "Au", "Au", "Au", "Au", "Ga", "Ga", "Ga", "Ga", "As", "As", "Ga", "Ga", "Sb", "Sb", "As", "Ga", "As", "Ga", "Ga", "Sb", "Ga", "Sb", "As", "Ga", "As", "Ga", "Ga", "Sb", "Ga", "Sb", "As", "Ga", "As", "Ga", "Ga", "Sb", "Ga", "Sb", "As", "As", "Ga", "Ga", "Ga", "Ga", "Sb", "Sb", "Ga", "Ga", "Au", "Au", "Au", "Ga", "Au", "Au", "Au", "Au", "Au", "Au", "Au", "Au", "Au", "Au", "Au", "Au", "Au", "Au", "Au", "Au", "Au", "Au", "Au", "Au"], "cartesian_positions_angstrom": [[2.093, 4.342, -15.014], [-2.082, 4.345, -15.011], [-2.081, 7.344, -14.897], [2.094, 7.343, -14.919], [0.004, 11.768, -13.589], [0.008, 5.862, -13.588], [0.009, 8.774, -13.406], [0.007, 2.868, -13.404], [-2.081, 4.414, -12.147], [2.095, 4.424, -12.147], [-2.078, 7.468, -11.706], [2.098, 7.459, -11.705], [0.014, 11.966, -11.06], [0.004, 6.063, -11.06], [2.092, 8.963, -9.646], [-2.084, 8.963, -9.642], [0.005, 4.426, -9.234], [0.005, 10.331, -9.234], [0.001, 11.761, -7.233], [0.002, 5.856, -7.233], [2.09, 7.44, -7.391], [-2.086, 7.439, -7.39], [0.0, 10.334, -5.22], [2.088, 3.055, -5.22], [0.0, 4.429, -5.22], [-2.088, 3.055, -5.22], [0.0, 11.708, -3.132], [-2.088, 7.381, -3.132], [0.0, 5.803, -3.132], [2.088, 7.381, -3.132], [0.0, 10.334, -1.044], [2.088, 3.055, -1.044], [0.0, 4.429, -1.044], [-2.088, 3.055, -1.044], [0.0, 11.708, 1.044], [-2.088, 7.381, 1.044], [0.0, 5.803, 1.044], [2.088, 7.381, 1.044], [0.0, 10.334, 3.132], [2.088, 3.055, 3.132], [0.0, 4.429, 3.132], [-2.088, 3.055, 3.132], [0.0, 11.708, 5.22], [-2.088, 7.381, 5.22], [0.0, 5.803, 5.22], [2.088, 7.381, 5.22], [-0.0, 4.417, 7.252], [-0.003, 10.323, 7.251], [-2.09, 8.946, 7.344], [2.085, 8.944, 7.353], [-0.013, 11.684, 9.305], [0.002, 5.771, 9.311], [-2.092, 7.382, 9.517], [2.08, 7.408, 9.552], [0.05, 4.178, 11.211], [-0.065, 10.114, 11.219], [2.07, 8.669, 11.946], [-2.095, 8.485, 11.974], [2.066, 5.575, 12.386], [-2.122, 5.724, 12.7], [-0.036, 1.171, 13.562], [-0.026, 7.059, 13.567], [-0.106, 4.049, 13.741], [0.009, 9.932, 13.747], [-2.142, 8.466, 15.096], [2.041, 8.433, 15.117], [2.03, 5.533, 15.204], [-2.154, 5.533, 15.304], [-0.054, 7.004, 16.614], [-0.078, 9.931, 16.622], [-0.072, 1.1, 16.614], [-0.05, 4.029, 16.621], [-2.154, 8.453, 18.056], [2.022, 5.517, 18.09], [2.022, 8.469, 18.062], [-2.155, 5.516, 18.14], [-0.062, 4.043, 19.529], [-0.063, 6.981, 19.554], [-0.072, 9.948, 19.529], [-0.071, 1.076, 19.555]]}, "structure_relaxed_in_r2scan": {"lattice_angstrom": [[4.176, 5.905, 0.0], [-4.176, 5.905, 0.0], [-0.073, -1.819, 35.861]], "species": ["Au", "Au", "Au", "Au", "Au", "Au", "Au", "Au", "Au", "Au", "Au", "Au", "Ga", "Ga", "Ga", "Ga", "As", "As", "Ga", "Ga", "Sb", "Sb", "As", "Ga", "As", "Ga", "Ga", "Sb", "Ga", "Sb", "As", "Ga", "As", "Ga", "Ga", "Sb", "Ga", "Sb", "As", "Ga", "As", "Ga", "Ga", "Sb", "Ga", "Sb", "As", "As", "Ga", "Ga", "Ga", "Ga", "Sb", "Sb", "Ga", "Ga", "Au", "Au", "Au", "Ga", "Au", "Au", "Au", "Au", "Au", "Au", "Au", "Au", "Au", "Au", "Au", "Au", "Au", "Au", "Au", "Au", "Au", "Au", "Au", "Au"], "cartesian_positions_angstrom": [[2.096, 4.37, -14.993], [-2.079, 4.372, -14.986], [-2.08, 7.362, -14.863], [2.096, 7.366, -14.906], [-0.002, 11.788, -13.624], [0.018, 5.883, -13.624], [0.018, 8.779, -13.41], [-0.001, 2.873, -13.408], [-2.078, 4.435, -12.169], [2.097, 4.419, -12.179], [-2.08, 7.438, -11.688], [2.096, 7.439, -11.691], [0.004, 11.895, -11.079], [0.015, 5.994, -11.078], [2.093, 8.938, -9.659], [-2.083, 8.946, -9.664], [0.0, 4.406, -9.224], [0.009, 10.311, -9.222], [0.003, 11.76, -7.222], [0.001, 5.855, -7.223], [2.09, 7.435, -7.386], [-2.086, 7.44, -7.386], [0.0, 10.334, -5.22], [2.088, 3.055, -5.22], [0.0, 4.429, -5.22], [-2.088, 3.055, -5.22], [0.0, 11.708, -3.132], [-2.088, 7.381, -3.132], [0.0, 5.803, -3.132], [2.088, 7.381, -3.132], [0.0, 10.334, -1.044], [2.088, 3.055, -1.044], [0.0, 4.429, -1.044], [-2.088, 3.055, -1.044], [0.0, 11.708, 1.044], [-2.088, 7.381, 1.044], [0.0, 5.803, 1.044], [2.088, 7.381, 1.044], [0.0, 10.334, 3.132], [2.088, 3.055, 3.132], [0.0, 4.429, 3.132], [-2.088, 3.055, 3.132], [0.0, 11.708, 5.22], [-2.088, 7.381, 5.22], [0.0, 5.803, 5.22], [2.088, 7.381, 5.22], [-0.006, 4.415, 7.24], [-0.0, 10.321, 7.24], [-2.09, 8.952, 7.348], [2.084, 8.936, 7.366], [-0.017, 11.666, 9.311], [0.003, 5.755, 9.317], [-2.095, 7.369, 9.517], [2.079, 7.397, 9.566], [0.072, 4.177, 11.232], [-0.085, 10.1, 11.231], [2.078, 8.698, 11.928], [-2.09, 8.473, 11.97], [2.07, 5.577, 12.42], [-2.12, 5.65, 12.629], [-0.006, 1.169, 13.591], [-0.051, 7.059, 13.596], [-0.105, 4.059, 13.776], [0.019, 9.946, 13.778], [-2.134, 8.475, 15.055], [2.046, 8.428, 15.083], [2.034, 5.54, 15.233], [-2.149, 5.54, 15.29], [-0.053, 6.997, 16.601], [-0.065, 9.927, 16.61], [-0.065, 1.093, 16.602], [-0.051, 4.025, 16.607], [-2.149, 8.434, 18.005], [2.027, 5.53, 18.06], [2.027, 8.454, 18.02], [-2.15, 5.531, 18.112], [-0.058, 4.034, 19.441], [-0.06, 6.995, 19.513], [-0.067, 9.94, 19.443], [-0.067, 1.091, 19.513]]}}, {"contact_face": "(110)", "contact_strains_percent": [1.2, 1.2], "area_angstrom2": 74.0, "formula": "As15Au54Ga38Sb17", "electron_barrier_eV": 0.26, "hole_barrier_eV": 0.15, "interface_energy_J_per_m2": 0.47, "k_mesh": [4, 4, 1], "largest_force_eV_per_angstrom": 0.058, "relaxation_settled": true, "thickest_mixed_layer_angstrom": 3.5, "contact_atoms": 54, "contact_atoms_over_3.6_angstrom_from_the_semiconductors": 25, "structure_from_the_learned_potential": {"lattice_angstrom": [[4.176, 5.905, 0.0], [-8.351, 5.905, 0.0], [2.407, -3.904, 37.296]], "species": ["Au", "Au", "Au", "Au", "Au", "Au", "Au", "Au", "Au", "Au", "Au", "Au", "Au", "Au", "Au", "Au", "Au", "Au", "Ga", "Ga", "Ga", "Sb", "Ga", "Sb", "Ga", "As", "As", "As", "Ga", "Ga", "Ga", "Ga", "Ga", "Sb", "Sb", "Sb", "As", "Ga", "As", "Ga", "As", "Ga", "Ga", "Sb", "Ga", "Sb", "Ga", "Sb", "As", "Ga", "As", "Ga", "As", "Ga", "Ga", "Sb", "Ga", "Sb", "Ga", "Sb", "As", "Ga", "As", "Ga", "As", "Ga", "Ga", "Sb", "Ga", "Sb", "Ga", "Sb", "As", "As", "As", "Ga", "Ga", "Ga", "Ga", "Ga", "Ga", "Sb", "Sb", "Au", "Sb", "Au", "Au", "Au", "Au", "Au", "Au", "Au", "Ga", "Au", "Au", "Ga", "Au", "Au", "Ga", "Ga", "Au", "Au", "Au", "Au", "Au", "Au", "Au", "Au", "Au", "Au", "Au", "Au", "Au", "Au", "Au", "Au", "Au", "Au", "Au", "Au", "Au", "Au", "Au", "Au"], "cartesian_positions_angstrom": [[-1.025, 5.194, -16.228], [-3.792, 4.214, -16.236], [0.431, 1.322, -16.212], [-2.346, 9.163, -16.221], [1.77, 6.135, -16.186], [-5.134, 8.2, -16.166], [-4.357, 10.771, -14.842], [-1.812, 2.612, -14.808], [-3.079, 6.708, -14.756], [1.076, 3.711, -14.743], [-0.357, 7.592, -14.73], [-5.784, 5.814, -14.707], [-1.028, 4.938, -13.375], [-3.798, 4.187, -13.317], [-2.32, 9.356, -13.29], [-5.086, 8.621, -13.277], [0.171, 1.391, -13.196], [1.732, 6.045, -13.085], [-2.017, 2.598, -12.115], [-4.405, 10.847, -12.034], [-4.156, 5.672, -11.353], [-2.085, 7.429, -11.448], [0.073, 5.856, -11.266], [-6.278, 7.275, -11.362], [-2.087, 3.028, -9.625], [-4.206, 10.371, -9.476], [0.018, 4.432, -9.287], [-4.167, 4.388, -9.272], [-2.124, 9.014, -9.354], [-6.256, 8.979, -9.347], [-4.2, 11.718, -7.342], [-4.163, 5.809, -7.264], [0.02, 5.844, -7.26], [2.101, 7.43, -7.412], [-2.093, 7.391, -7.298], [-6.263, 7.363, -7.287], [-4.176, 4.429, -5.22], [-2.088, 8.96, -5.22], [-4.176, 10.334, -5.22], [2.088, 3.055, -5.22], [0.0, 4.429, -5.22], [-2.088, 3.055, -5.22], [-4.176, 5.803, -3.132], [-2.088, 7.381, -3.132], [-4.176, 11.708, -3.132], [-6.264, 7.381, -3.132], [0.0, 5.803, -3.132], [2.088, 7.381, -3.132], [-4.176, 4.429, -1.044], [-2.088, 8.96, -1.044], [-4.176, 10.334, -1.044], [2.088, 3.055, -1.044], [0.0, 4.429, -1.044], [-2.088, 3.055, -1.044], [-4.176, 5.803, 1.044], [-2.088, 7.381, 1.044], [-4.176, 11.708, 1.044], [-6.264, 7.381, 1.044], [0.0, 5.803, 1.044], [2.088, 7.381, 1.044], [-4.176, 4.429, 3.132], [-2.088, 8.96, 3.132], [-4.176, 10.334, 3.132], [2.088, 3.055, 3.132], [0.0, 4.429, 3.132], [-2.088, 3.055, 3.132], [-4.176, 5.803, 5.22], [-2.088, 7.381, 5.22], [-4.176, 11.708, 5.22], [-6.264, 7.381, 5.22], [0.0, 5.803, 5.22], [2.088, 7.381, 5.22], [-4.169, 10.318, 7.238], [-0.023, 4.416, 7.259], [-4.147, 4.4, 7.264], [-2.077, 8.998, 7.268], [-2.072, 3.002, 7.338], [-6.278, 8.94, 7.392], [-4.286, 11.555, 9.363], [-0.162, 5.661, 9.402], [-4.148, 5.054, 9.665], [-1.902, 7.663, 9.517], [2.035, 7.331, 9.527], [-2.027, 3.905, 10.794], [-6.707, 8.283, 10.016], [-6.513, 5.569, 10.932], [-4.194, 7.32, 10.776], [-0.64, 9.169, 11.386], [-4.816, 10.043, 11.371], [0.487, 4.562, 11.598], [-3.005, 5.619, 12.791], [2.45, 6.567, 12.384], [-2.712, 8.269, 12.892], [-5.964, 7.766, 12.902], [-0.475, 6.932, 13.129], [-2.853, 2.867, 13.142], [-3.284, 10.711, 13.635], [-0.33, 2.756, 13.687], [1.99, 4.253, 13.851], [-5.067, 5.633, 14.232], [2.903, 6.254, 15.185], [-1.349, 9.058, 15.194], [-4.115, 8.213, 15.199], [-0.055, 5.213, 15.232], [-2.798, 4.24, 15.266], [-6.914, 7.189, 15.412], [0.717, 7.653, 16.604], [-3.425, 10.62, 16.734], [-2.056, 6.708, 16.667], [-0.704, 2.774, 16.7], [2.131, 3.804, 16.641], [-4.807, 5.744, 16.803], [0.025, 5.248, 18.157], [-4.144, 8.212, 18.165], [-2.753, 4.244, 18.173], [2.795, 6.239, 18.122], [-6.943, 7.236, 18.209], [-1.348, 9.161, 18.167], [-0.689, 2.797, 19.616], [-4.832, 5.737, 19.647], [0.724, 7.716, 19.615], [2.114, 3.773, 19.601], [-3.468, 10.645, 19.626], [-2.052, 6.728, 19.608]]}, "structure_relaxed_in_r2scan": {"lattice_angstrom": [[4.176, 5.905, 0.0], [-8.351, 5.905, 0.0], [2.436, -3.968, 37.206]], "species": ["Au", "Au", "Au", "Au", "Au", "Au", "Au", "Au", "Au", "Au", "Au", "Au", "Au", "Au", "Au", "Au", "Au", "Au", "Ga", "Ga", "Ga", "Sb", "Ga", "Sb", "Ga", "As", "As", "As", "Ga", "Ga", "Ga", "Ga", "Ga", "Sb", "Sb", "Sb", "As", "Ga", "As", "Ga", "As", "Ga", "Ga", "Sb", "Ga", "Sb", "Ga", "Sb", "As", "Ga", "As", "Ga", "As", "Ga", "Ga", "Sb", "Ga", "Sb", "Ga", "Sb", "As", "Ga", "As", "Ga", "As", "Ga", "Ga", "Sb", "Ga", "Sb", "Ga", "Sb", "As", "As", "As", "Ga", "Ga", "Ga", "Ga", "Ga", "Ga", "Sb", "Sb", "Au", "Sb", "Au", "Au", "Au", "Au", "Au", "Au", "Au", "Ga", "Au", "Au", "Ga", "Au", "Au", "Ga", "Ga", "Au", "Au", "Au", "Au", "Au", "Au", "Au", "Au", "Au", "Au", "Au", "Au", "Au", "Au", "Au", "Au", "Au", "Au", "Au", "Au", "Au", "Au", "Au", "Au"], "cartesian_positions_angstrom": [[-1.042, 5.212, -16.193], [-3.786, 4.239, -16.235], [0.418, 1.332, -16.204], [-2.341, 9.204, -16.227], [1.749, 6.105, -16.125], [-5.141, 8.217, -16.148], [-4.332, 10.78, -14.851], [-1.809, 2.612, -14.832], [-3.09, 6.735, -14.743], [1.068, 3.668, -14.678], [-0.373, 7.581, -14.703], [-5.767, 5.83, -14.682], [-1.057, 4.92, -13.357], [-3.758, 4.155, -13.322], [-2.298, 9.376, -13.311], [-5.027, 8.613, -13.298], [0.112, 1.369, -13.176], [1.714, 6.025, -13.118], [-2.012, 2.554, -12.089], [-4.397, 10.82, -12.03], [-4.16, 5.675, -11.364], [-2.087, 7.438, -11.472], [0.09, 5.864, -11.268], [-6.283, 7.294, -11.402], [-2.094, 3.015, -9.616], [-4.214, 10.371, -9.454], [0.014, 4.427, -9.29], [-4.171, 4.378, -9.264], [-2.136, 9.011, -9.351], [-6.256, 8.974, -9.352], [-4.2, 11.711, -7.327], [-4.171, 5.807, -7.265], [0.021, 5.841, -7.259], [2.102, 7.427, -7.4], [-2.093, 7.384, -7.301], [-6.267, 7.365, -7.293], [-4.176, 4.429, -5.22], [-2.088, 8.96, -5.22], [-4.176, 10.334, -5.22], [2.088, 3.055, -5.22], [0.0, 4.429, -5.22], [-2.088, 3.055, -5.22], [-4.176, 5.803, -3.132], [-2.088, 7.381, -3.132], [-4.176, 11.708, -3.132], [-6.264, 7.381, -3.132], [0.0, 5.803, -3.132], [2.088, 7.381, -3.132], [-4.176, 4.429, -1.044], [-2.088, 8.96, -1.044], [-4.176, 10.334, -1.044], [2.088, 3.055, -1.044], [0.0, 4.429, -1.044], [-2.088, 3.055, -1.044], [-4.176, 5.803, 1.044], [-2.088, 7.381, 1.044], [-4.176, 11.708, 1.044], [-6.264, 7.381, 1.044], [0.0, 5.803, 1.044], [2.088, 7.381, 1.044], [-4.176, 4.429, 3.132], [-2.088, 8.96, 3.132], [-4.176, 10.334, 3.132], [2.088, 3.055, 3.132], [0.0, 4.429, 3.132], [-2.088, 3.055, 3.132], [-4.176, 5.803, 5.22], [-2.088, 7.381, 5.22], [-4.176, 11.708, 5.22], [-6.264, 7.381, 5.22], [0.0, 5.803, 5.22], [2.088, 7.381, 5.22], [-4.178, 10.312, 7.212], [-0.032, 4.422, 7.255], [-4.155, 4.4, 7.261], [-2.089, 8.994, 7.27], [-2.077, 2.995, 7.353], [-6.284, 8.946, 7.39], [-4.283, 11.517, 9.358], [-0.163, 5.682, 9.414], [-4.237, 5.084, 9.657], [-1.926, 7.672, 9.519], [2.05, 7.32, 9.543], [-2.024, 3.935, 10.703], [-6.655, 8.363, 10.059], [-6.539, 5.626, 10.972], [-4.166, 7.292, 10.869], [-0.634, 9.172, 11.362], [-4.794, 10.039, 11.36], [0.472, 4.582, 11.628], [-2.963, 5.563, 12.812], [2.52, 6.572, 12.401], [-2.664, 8.234, 12.976], [-6.006, 7.806, 12.905], [-0.441, 6.91, 13.094], [-2.838, 2.852, 13.117], [-3.327, 10.686, 13.658], [-0.324, 2.771, 13.732], [2.025, 4.295, 13.858], [-5.083, 5.611, 14.181], [2.913, 6.256, 15.226], [-1.366, 9.054, 15.206], [-4.151, 8.212, 15.21], [-0.053, 5.223, 15.235], [-2.804, 4.235, 15.289], [-6.905, 7.134, 15.43], [0.718, 7.648, 16.57], [-3.43, 10.604, 16.737], [-2.055, 6.708, 16.631], [-0.703, 2.775, 16.689], [2.114, 3.786, 16.608], [-4.786, 5.747, 16.805], [0.038, 5.22, 18.138], [-4.147, 8.201, 18.171], [-2.747, 4.242, 18.159], [2.784, 6.226, 18.099], [-6.934, 7.231, 18.201], [-1.33, 9.146, 18.142], [-0.685, 2.777, 19.573], [-4.829, 5.694, 19.629], [0.741, 7.689, 19.559], [2.139, 3.747, 19.563], [-3.452, 10.622, 19.56], [-2.046, 6.697, 19.532]]}}, {"contact_face": "(100)", "contact_strains_percent": [1.2, -4.5], "area_angstrom2": 49.3, "formula": "As10Au42Ga25Sb12", "electron_barrier_eV": 0.2, "hole_barrier_eV": 0.21, "interface_energy_J_per_m2": 0.4, "k_mesh": [4, 4, 1], "largest_force_eV_per_angstrom": 0.044, "relaxation_settled": true, "thickest_mixed_layer_angstrom": 2.4, "contact_atoms": 42, "contact_atoms_over_3.6_angstrom_from_the_semiconductors": 24, "structure_from_the_learned_potential": {"lattice_angstrom": [[0.0, 5.905, 0.0], [-8.351, 0.0, 0.0], [-1.671, 0.034, 39.434]], "species": ["Au", "Au", "Au", "Au", "Au", "Au", "Au", "Au", "Au", "Au", "Au", "Au", "Ga", "Sb", "Ga", "Sb", "As", "As", "Ga", "Ga", "Ga", "Ga", "Sb", "Sb", "As", "Ga", "As", "Ga", "Ga", "Sb", "Ga", "Sb", "As", "Ga", "As", "Ga", "Ga", "Sb", "Ga", "Sb", "As", "Ga", "As", "Ga", "Ga", "Sb", "Ga", "Sb", "As", "As", "Ga", "Ga", "Ga", "Ga", "Sb", "Sb", "Au", "Au", "Au", "Au", "Ga", "Au", "Ga", "Au", "Ga", "Au", "Au", "Au", "Au", "Au", "Au", "Au", "Au", "Au", "Au", "Au", "Au", "Au", "Au", "Au", "Au", "Au", "Au", "Au", "Au", "Au", "Au", "Au", "Au"], "cartesian_positions_angstrom": [[-2.204, 3.743, -16.001], [-7.771, 3.724, -15.986], [-4.981, 3.716, -15.984], [-2.202, 0.722, -15.969], [-4.983, 0.758, -15.94], [-7.77, 0.774, -15.957], [-3.594, 2.238, -13.841], [-6.369, 2.435, -13.864], [-3.638, 5.06, -13.771], [-0.821, 5.107, -13.776], [-0.801, 2.288, -13.878], [-6.409, 5.249, -13.749], [-4.162, 5.771, -11.428], [-2.088, 1.556, -11.556], [-8.358, 5.738, -11.471], [-6.269, 1.444, -11.44], [-4.165, 4.428, -9.356], [-0.005, 4.438, -9.361], [-2.08, 3.089, -9.415], [-6.267, 3.097, -9.387], [-4.172, 5.813, -7.292], [-0.002, 5.818, -7.293], [-2.088, 1.485, -7.329], [-6.262, 1.48, -7.314], [-4.176, 4.429, -5.22], [-6.264, 3.055, -5.22], [-8.351, 4.429, -5.22], [-2.088, 3.055, -5.22], [-4.176, 5.803, -3.132], [-6.264, 1.476, -3.132], [-8.351, 5.803, -3.132], [-2.088, 1.476, -3.132], [-4.176, 4.429, -1.044], [-6.264, 3.055, -1.044], [-8.351, 4.429, -1.044], [-2.088, 3.055, -1.044], [-4.176, 5.803, 1.044], [-6.264, 1.476, 1.044], [-8.351, 5.803, 1.044], [-2.088, 1.476, 1.044], [-4.176, 4.429, 3.132], [-6.264, 3.055, 3.132], [-8.351, 4.429, 3.132], [-2.088, 3.055, 3.132], [-4.176, 5.803, 5.22], [-6.264, 1.476, 5.22], [-8.351, 5.803, 5.22], [-2.088, 1.476, 5.22], [-4.159, 4.427, 7.24], [-8.368, 4.412, 7.237], [-2.095, 3.03, 7.333], [-6.256, 3.056, 7.366], [-0.176, 5.558, 9.425], [-4.094, 5.654, 9.386], [-2.088, 1.57, 9.625], [-6.395, 2.484, 10.036], [-6.297, 5.744, 10.635], [-4.09, 3.774, 11.138], [-0.513, 3.53, 11.016], [-2.376, 1.616, 12.442], [-2.306, 4.889, 12.602], [-5.322, 1.821, 12.728], [-5.376, 5.076, 13.072], [-8.091, 5.513, 12.801], [-8.05, 2.244, 13.119], [-3.82, 6.532, 14.814], [-3.823, 3.587, 14.613], [-1.098, 3.784, 14.836], [-6.635, 3.662, 14.879], [-1.09, 0.83, 14.982], [-6.629, 0.735, 15.036], [-5.241, 5.151, 17.049], [-2.483, 5.195, 17.031], [-8.041, 5.204, 17.077], [-5.239, 2.236, 17.034], [-2.492, 2.276, 16.986], [-8.043, 2.29, 17.099], [-3.864, 3.716, 19.164], [-1.089, 3.751, 19.185], [-6.648, 3.738, 19.201], [-3.866, 0.774, 19.165], [-1.089, 0.799, 19.186], [-6.65, 0.783, 19.2], [-2.482, 2.264, 21.317], [-8.045, 2.271, 21.323], [-5.257, 2.253, 21.328], [-2.475, 5.223, 21.307], [-8.047, 5.234, 21.349], [-5.265, 5.215, 21.314]]}, "structure_relaxed_in_r2scan": {"lattice_angstrom": [[0.0, 5.905, 0.0], [-8.351, 0.0, 0.0], [-1.669, 0.096, 39.258]], "species": ["Au", "Au", "Au", "Au", "Au", "Au", "Au", "Au", "Au", "Au", "Au", "Au", "Ga", "Sb", "Ga", "Sb", "As", "As", "Ga", "Ga", "Ga", "Ga", "Sb", "Sb", "As", "Ga", "As", "Ga", "Ga", "Sb", "Ga", "Sb", "As", "Ga", "As", "Ga", "Ga", "Sb", "Ga", "Sb", "As", "Ga", "As", "Ga", "Ga", "Sb", "Ga", "Sb", "As", "As", "Ga", "Ga", "Ga", "Ga", "Sb", "Sb", "Au", "Au", "Au", "Au", "Ga", "Au", "Ga", "Au", "Ga", "Au", "Au", "Au", "Au", "Au", "Au", "Au", "Au", "Au", "Au", "Au", "Au", "Au", "Au", "Au", "Au", "Au", "Au", "Au", "Au", "Au", "Au", "Au", "Au"], "cartesian_positions_angstrom": [[-2.211, 3.667, -15.93], [-7.786, 3.711, -15.941], [-4.985, 3.688, -15.957], [-2.214, 0.673, -15.855], [-4.998, 0.702, -15.85], [-7.781, 0.732, -15.862], [-3.606, 2.162, -13.78], [-6.358, 2.437, -13.873], [-3.67, 4.971, -13.76], [-0.851, 5.047, -13.741], [-0.783, 2.249, -13.816], [-6.436, 5.218, -13.663], [-4.151, 5.809, -11.46], [-2.07, 1.559, -11.518], [-8.345, 5.76, -11.488], [-6.271, 1.463, -11.447], [-4.162, 4.458, -9.367], [-0.002, 4.461, -9.365], [-2.078, 3.119, -9.409], [-6.261, 3.125, -9.4], [-4.172, 5.827, -7.291], [0.002, 5.83, -7.29], [-2.086, 1.494, -7.335], [-6.259, 1.494, -7.329], [-4.176, 4.429, -5.22], [-6.264, 3.055, -5.22], [-8.351, 4.429, -5.22], [-2.088, 3.055, -5.22], [-4.176, 5.803, -3.132], [-6.264, 1.476, -3.132], [-8.351, 5.803, -3.132], [-2.088, 1.476, -3.132], [-4.176, 4.429, -1.044], [-6.264, 3.055, -1.044], [-8.351, 4.429, -1.044], [-2.088, 3.055, -1.044], [-4.176, 5.803, 1.044], [-6.264, 1.476, 1.044], [-8.351, 5.803, 1.044], [-2.088, 1.476, 1.044], [-4.176, 4.429, 3.132], [-6.264, 3.055, 3.132], [-8.351, 4.429, 3.132], [-2.088, 3.055, 3.132], [-4.176, 5.803, 5.22], [-6.264, 1.476, 5.22], [-8.351, 5.803, 5.22], [-2.088, 1.476, 5.22], [-4.17, 4.429, 7.241], [-8.367, 4.432, 7.253], [-2.096, 3.027, 7.354], [-6.263, 3.066, 7.335], [-0.169, 5.641, 9.437], [-4.097, 5.652, 9.41], [-2.133, 1.624, 9.696], [-6.376, 2.28, 9.928], [-6.304, 5.648, 10.744], [-4.188, 3.66, 11.063], [-0.249, 3.537, 10.99], [-2.501, 1.513, 12.455], [-2.269, 4.807, 12.26], [-5.41, 1.848, 12.803], [-5.326, 5.06, 13.122], [-8.147, 5.456, 12.907], [-8.098, 2.229, 13.169], [-3.833, 6.514, 14.849], [-3.763, 3.57, 14.559], [-1.048, 3.773, 14.927], [-6.588, 3.64, 14.969], [-1.104, 0.849, 14.998], [-6.646, 0.683, 15.061], [-5.233, 5.133, 17.082], [-2.481, 5.201, 17.018], [-8.039, 5.197, 17.113], [-5.242, 2.206, 17.048], [-2.497, 2.293, 16.97], [-8.038, 2.274, 17.13], [-3.86, 3.705, 19.148], [-1.094, 3.766, 19.185], [-6.646, 3.732, 19.203], [-3.861, 0.778, 19.139], [-1.098, 0.809, 19.155], [-6.651, 0.777, 19.176], [-2.48, 2.262, 21.258], [-8.048, 2.277, 21.257], [-5.261, 2.238, 21.282], [-2.491, 5.247, 21.246], [-8.056, 5.271, 21.281], [-5.26, 5.229, 21.239]]}}, {"contact_face": "(111)", "contact_strains_percent": [6.3, -5.5], "area_angstrom2": 74.0, "formula": "As15Au57Ga37Sb18", "electron_barrier_eV": 0.27, "hole_barrier_eV": 0.14, "interface_energy_J_per_m2": 0.39, "rough_electron_barriers_at_the_semiconductors_upper_and_lower_faces_from_the_field_in_its_middle_eV": [0.36, 0.19], "k_mesh": [4, 2, 1], "largest_force_eV_per_angstrom": 0.071, "relaxation_settled": true, "thickest_mixed_layer_angstrom": 5.9, "contact_atoms": 57, "contact_atoms_over_3.6_angstrom_from_the_semiconductors": 19, "structure_from_the_learned_potential": {"lattice_angstrom": [[0.0, 5.905, 0.0], [-12.527, 0.0, 0.0], [2.592, 2.01, 37.844]], "species": ["Au", "Au", "Au", "Au", "Au", "Au", "Au", "Au", "Au", "Au", "Ga", "Au", "Au", "Au", "Au", "Au", "Ga", "Au", "Au", "Au", "Au", "Sb", "Ga", "Ga", "Sb", "Sb", "As", "As", "As", "Ga", "Ga", "Ga", "Ga", "Ga", "Ga", "Sb", "Sb", "Sb", "As", "Ga", "As", "Ga", "As", "Ga", "Ga", "Sb", "Ga", "Sb", "Ga", "Sb", "As", "Ga", "As", "Ga", "As", "Ga", "Ga", "Sb", "Ga", "Sb", "Ga", "Sb", "As", "Ga", "As", "Ga", "As", "Ga", "Ga", "Sb", "Ga", "Sb", "Ga", "Sb", "As", "As", "As", "Ga", "Ga", "Ga", "Sb", "Au", "Ga", "Sb", "Sb", "Au", "Ga", "Au", "Au", "Au", "Au", "Au", "Au", "Ga", "Ga", "Au", "Au", "Au", "Au", "Au", "Au", "Au", "Au", "Au", "Au", "Ga", "Ga", "Au", "Au", "Au", "Au", "Au", "Au", "Au", "Au", "Au", "Au", "Au", "Au", "Au", "Au", "Au", "Au", "Au", "Au", "Au", "Au"], "cartesian_positions_angstrom": [[-4.113, 4.997, -16.259], [-6.676, 6.119, -16.241], [-11.626, 5.645, -16.211], [-9.156, 1.461, -16.172], [-11.621, 2.755, -16.238], [-1.589, 3.883, -16.197], [-1.568, 0.92, -16.21], [-9.132, 4.342, -16.158], [-4.094, 2.1, -16.124], [-6.599, 3.249, -15.993], [-9.897, 5.87, -14.13], [-4.98, 0.42, -13.988], [-7.59, 1.57, -13.862], [-2.246, 2.394, -13.885], [-12.065, 1.439, -13.842], [-2.459, 5.252, -13.81], [-7.099, 4.282, -13.599], [-12.395, 4.358, -13.606], [-9.766, 3.365, -13.44], [-4.684, 3.588, -12.991], [-8.464, 5.617, -11.855], [-6.096, 1.645, -11.586], [-0.025, 5.688, -11.464], [-4.148, 5.661, -11.434], [-10.463, 1.543, -11.484], [-2.09, 1.434, -11.433], [-8.344, 4.526, -9.507], [-12.516, 4.422, -9.335], [-4.202, 4.403, -9.312], [-6.335, 3.106, -9.352], [-10.396, 3.132, -9.358], [-2.09, 3.081, -9.367], [-8.351, 5.778, -7.337], [-4.175, 5.821, -7.28], [-12.517, 5.822, -7.283], [-10.418, 1.476, -7.321], [-6.279, 1.465, -7.315], [-2.083, 1.473, -7.303], [-8.351, 4.429, -5.22], [-10.439, 3.055, -5.22], [-4.176, 4.429, -5.22], [-6.264, 3.055, -5.22], [-12.527, 4.429, -5.22], [-2.088, 3.055, -5.22], [-8.351, 5.803, -3.132], [-10.439, 1.476, -3.132], [-4.176, 5.803, -3.132], [-6.264, 1.476, -3.132], [-12.527, 5.803, -3.132], [-2.088, 1.476, -3.132], [-8.351, 4.429, -1.044], [-10.439, 3.055, -1.044], [-4.176, 4.429, -1.044], [-6.264, 3.055, -1.044], [-12.527, 4.429, -1.044], [-2.088, 3.055, -1.044], [-8.351, 5.803, 1.044], [-10.439, 1.476, 1.044], [-4.176, 5.803, 1.044], [-6.264, 1.476, 1.044], [-12.527, 5.803, 1.044], [-2.088, 1.476, 1.044], [-8.351, 4.429, 3.132], [-10.439, 3.055, 3.132], [-4.176, 4.429, 3.132], [-6.264, 3.055, 3.132], [-12.527, 4.429, 3.132], [-2.088, 3.055, 3.132], [-8.351, 5.803, 5.22], [-10.439, 1.476, 5.22], [-4.176, 5.803, 5.22], [-6.264, 1.476, 5.22], [-12.527, 5.803, 5.22], [-2.088, 1.476, 5.22], [-8.301, 4.332, 7.196], [-4.184, 4.534, 7.305], [-12.555, 4.406, 7.273], [-2.143, 3.102, 7.326], [-10.461, 3.026, 7.403], [-6.161, 3.017, 7.426], [-7.63, 0.632, 8.592], [-4.828, 0.456, 8.96], [-0.34, 5.579, 9.439], [-2.358, 1.457, 9.47], [-10.966, 1.576, 9.667], [-5.921, 2.77, 10.024], [-6.482, 5.162, 10.787], [-8.933, 0.284, 10.96], [-12.441, 3.497, 10.884], [-4.144, 5.932, 11.771], [-8.203, 3.575, 11.93], [-1.38, 5.401, 12.049], [-2.256, 2.31, 12.022], [-10.584, 4.64, 12.195], [-4.577, 3.442, 12.194], [-6.552, 1.37, 12.46], [-10.715, 1.89, 12.52], [-11.669, 5.614, 14.269], [-6.512, 3.555, 14.382], [-1.507, 3.756, 14.381], [-4.045, 5.081, 14.446], [-8.712, 1.594, 14.379], [-4.11, 2.11, 14.391], [-1.64, 0.865, 14.474], [-9.086, 4.601, 14.472], [-6.49, 0.241, 14.771], [-11.725, 2.581, 14.7], [-9.909, 5.916, 16.815], [-9.913, 2.912, 16.726], [-12.416, 1.142, 16.822], [-12.393, 4.143, 16.795], [-2.386, 2.35, 16.875], [-4.85, 0.638, 16.843], [-2.382, 5.278, 16.873], [-4.855, 3.577, 16.888], [-7.368, 1.793, 16.856], [-7.397, 4.719, 16.891], [-10.72, 1.454, 19.222], [-10.73, 4.399, 19.194], [-0.689, 2.641, 19.234], [-0.703, 5.572, 19.244], [-3.196, 3.815, 19.329], [-5.726, 2.025, 19.24], [-3.225, 0.824, 19.268], [-5.702, 4.981, 19.287], [-8.224, 3.232, 19.233], [-8.218, 6.183, 19.239]]}, "structure_relaxed_in_r2scan": {"lattice_angstrom": [[0.0, 5.905, 0.0], [-12.527, 0.0, 0.0], [2.612, 2.09, 37.797]], "species": ["Au", "Au", "Au", "Au", "Au", "Au", "Au", "Au", "Au", "Au", "Ga", "Au", "Au", "Au", "Au", "Au", "Ga", "Au", "Au", "Au", "Au", "Sb", "Ga", "Ga", "Sb", "Sb", "As", "As", "As", "Ga", "Ga", "Ga", "Ga", "Ga", "Ga", "Sb", "Sb", "Sb", "As", "Ga", "As", "Ga", "As", "Ga", "Ga", "Sb", "Ga", "Sb", "Ga", "Sb", "As", "Ga", "As", "Ga", "As", "Ga", "Ga", "Sb", "Ga", "Sb", "Ga", "Sb", "As", "Ga", "As", "Ga", "As", "Ga", "Ga", "Sb", "Ga", "Sb", "Ga", "Sb", "As", "As", "As", "Ga", "Ga", "Ga", "Sb", "Au", "Ga", "Sb", "Sb", "Au", "Ga", "Au", "Au", "Au", "Au", "Au", "Au", "Ga", "Ga", "Au", "Au", "Au", "Au", "Au", "Au", "Au", "Au", "Au", "Au", "Ga", "Ga", "Au", "Au", "Au", "Au", "Au", "Au", "Au", "Au", "Au", "Au", "Au", "Au", "Au", "Au", "Au", "Au", "Au", "Au", "Au", "Au"], "cartesian_positions_angstrom": [[-4.129, 4.93, -16.273], [-6.69, 6.085, -16.223], [-11.658, 5.609, -16.233], [-9.165, 1.438, -16.188], [-11.646, 2.696, -16.282], [-1.602, 3.835, -16.206], [-1.604, 0.883, -16.204], [-9.18, 4.304, -16.167], [-4.125, 2.043, -16.069], [-6.628, 3.213, -15.973], [-9.92, 5.87, -14.145], [-5.02, 0.304, -13.984], [-7.621, 1.593, -13.836], [-2.197, 2.352, -13.876], [-11.987, 1.554, -13.81], [-2.466, 5.216, -13.827], [-7.027, 4.249, -13.562], [-12.378, 4.425, -13.625], [-9.744, 3.443, -13.307], [-4.606, 3.561, -12.88], [-8.424, 5.627, -11.854], [-6.093, 1.653, -11.582], [-0.034, 5.73, -11.463], [-4.15, 5.695, -11.42], [-10.452, 1.508, -11.448], [-2.114, 1.447, -11.399], [-8.348, 4.536, -9.503], [-12.522, 4.435, -9.341], [-4.204, 4.414, -9.305], [-6.336, 3.122, -9.364], [-10.403, 3.144, -9.37], [-2.092, 3.106, -9.361], [-8.348, 5.784, -7.332], [-4.181, 5.828, -7.276], [-12.514, 5.83, -7.284], [-10.416, 1.486, -7.326], [-6.282, 1.476, -7.323], [-2.085, 1.476, -7.31], [-8.351, 4.429, -5.22], [-10.439, 3.055, -5.22], [-4.176, 4.429, -5.22], [-6.264, 3.055, -5.22], [-12.527, 4.429, -5.22], [-2.088, 3.055, -5.22], [-8.351, 5.803, -3.132], [-10.439, 1.476, -3.132], [-4.176, 5.803, -3.132], [-6.264, 1.476, -3.132], [-12.527, 5.803, -3.132], [-2.088, 1.476, -3.132], [-8.351, 4.429, -1.044], [-10.439, 3.055, -1.044], [-4.176, 4.429, -1.044], [-6.264, 3.055, -1.044], [-12.527, 4.429, -1.044], [-2.088, 3.055, -1.044], [-8.351, 5.803, 1.044], [-10.439, 1.476, 1.044], [-4.176, 5.803, 1.044], [-6.264, 1.476, 1.044], [-12.527, 5.803, 1.044], [-2.088, 1.476, 1.044], [-8.351, 4.429, 3.132], [-10.439, 3.055, 3.132], [-4.176, 4.429, 3.132], [-6.264, 3.055, 3.132], [-12.527, 4.429, 3.132], [-2.088, 3.055, 3.132], [-8.351, 5.803, 5.22], [-10.439, 1.476, 5.22], [-4.176, 5.803, 5.22], [-6.264, 1.476, 5.22], [-12.527, 5.803, 5.22], [-2.088, 1.476, 5.22], [-8.285, 4.317, 7.202], [-4.172, 4.534, 7.283], [-12.549, 4.42, 7.292], [-2.124, 3.117, 7.322], [-10.464, 3.011, 7.428], [-6.128, 3.018, 7.415], [-7.641, 0.639, 8.588], [-4.862, 0.501, 8.89], [-0.394, 5.608, 9.478], [-2.393, 1.477, 9.435], [-10.998, 1.551, 9.688], [-5.913, 2.798, 10.019], [-6.48, 5.178, 10.77], [-8.935, 0.239, 10.949], [-12.467, 3.484, 10.872], [-4.114, 5.877, 11.714], [-8.209, 3.566, 11.911], [-1.322, 5.408, 12.1], [-2.281, 2.238, 12.03], [-10.586, 4.637, 12.179], [-4.578, 3.427, 12.218], [-6.535, 1.382, 12.453], [-10.728, 1.879, 12.493], [-11.686, 5.543, 14.283], [-6.516, 3.558, 14.371], [-1.527, 3.733, 14.375], [-4.031, 5.115, 14.431], [-8.71, 1.607, 14.344], [-4.11, 2.127, 14.437], [-1.617, 0.885, 14.519], [-9.068, 4.625, 14.473], [-6.489, 0.254, 14.772], [-11.745, 2.543, 14.696], [-9.919, 5.898, 16.807], [-9.914, 2.889, 16.682], [-12.43, 1.118, 16.86], [-12.396, 4.112, 16.803], [-2.39, 2.362, 16.9], [-4.842, 0.64, 16.841], [-2.38, 5.264, 16.869], [-4.851, 3.584, 16.881], [-7.365, 1.788, 16.86], [-7.395, 4.708, 16.874], [-10.721, 1.46, 19.194], [-10.737, 4.4, 19.153], [-0.694, 2.647, 19.225], [-0.714, 5.557, 19.232], [-3.196, 3.829, 19.321], [-5.723, 2.045, 19.226], [-3.227, 0.826, 19.246], [-5.695, 5.008, 19.24], [-8.229, 3.239, 19.189], [-8.218, 6.184, 19.177]]}}], "notes_on_the_results": {"notes": ["at electron barriers under 0.19 eV the Fermi level is inside r²SCAN's own conduction band, whose electrons may hold the barrier up", "in 3 of its 4 cells the two crystals have mixed, so the interface isn't abrupt: the barrier there is that of the mixed layer found, and not of the contact's own crystal and face, and the interface energy includes the heat of that reaction, as far as this thin cell and short search let it go", "the search could add or remove atoms at the chemical potentials given, as if from a reservoir, and the interface energy includes what that gained; had the two crystals been their only source, with pure elements left over or the alloy's proportions shifted, the same cells would give 0.51 J/m², or less if those elements reacted in turn"]}, "run_times": ["structure search with the learned potential PET-MAD, 4 runs (80 to 127 atoms): 280 to 612 s each on 16 vCPUs (AMD EPYC, Intel Xeon).", "r²SCAN relaxation in our DFT code, 4 runs (80 to 127 atoms): 100 to 385 s each on 16 vCPUs (AMD EPYC, Intel Xeon).", "r²SCAN single point in our DFT code (80 atoms): 386 s on 16 vCPUs (Intel Xeon).", "r²SCAN single point in our DFT code, 3 runs (89 to 127 atoms): 164 to 728 s each on 16 vCPUs (AMD EPYC, Intel Xeon)."]}